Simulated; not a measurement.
{"formula": "VCo2Pt6", "space_group": "Fmmm", "property": "electric field gradients and quadrupole couplings", "method": {"name": "r²SCAN", "program": "our DFT code", "known_error": "In our tests on 74 crystals, none a known magnet or with a U, 83 quadrupole couplings lay typically 10% from the measured ones, but small ones can be far off, and in four salts with nearly degenerate d orbitals Fe's Mössbauer splittings were mostly 1.6 to 3 times too large."}, "notes": ["The gradients are for atoms at rest. Vzz is the tensor's principal value of largest size. A coupling is the size of eQVzz/h, for the isotope's tabulated quadrupole moment Q (Stone, IAEA, INDC(NDS)-0833, 2021). A site's number counts its element's sites in the structure's order. The gradients are calculated with harder PAW data than usual, which can change the gradients at elements other than Pt by about a tenth.", "Spin–orbit coupling is left out, which can move the gradients at and beside Pt. In our tests it moved some heavy elements' by next to nothing, and Bi's in Bi₂Se₃ by over half.", "The gradients are those of the magnetic state, whose order, uneven filling of the orbitals or slight distortion can give a site a gradient or an asymmetry that the structure's symmetry forbids. Where it makes a site's atoms differ, the largest is given. An NQR line leaves out the hyperfine field of that order, which would split it.", "The remaining notes are on the crystal's structure and ground state.", "r²SCAN can give a metal moments that are too large, or that the real one lacks, and can choose the wrong order."], "caution": "Some of these results are doubtful; see the notes after them.", "structure": {"cell": {"a": 3.848, "b": 11.467, "c": 11.554}, "sites": [["V", "4a", 0, 0, 0], ["Co", "8i", 0, 0, 0.3346], ["Pt", "8h", 0, 0.3441, 0], ["Pt", "16m", 0, 0.1565, 0.1666]], "relaxed_in": "r²SCAN", "starting_structure": "a guess, made by putting other elements into another crystal's structure, and relaxing or resizing it with learned potentials"}, "values": {"sites": {"V": {"Vzz_1e21_V_per_m2": -1.52, "asymmetry": 0.45, "isotope": "51V", "quadrupole_coupling_size_MHz": 1.91, "highest_NQR_line_MHz": 0.401}, "Co": {"Vzz_1e21_V_per_m2": -4.45, "asymmetry": 0.1, "isotope": "59Co", "quadrupole_coupling_size_MHz": 45.2, "highest_NQR_line_MHz": 9.69}}}, "ground_state": {"method": "r²SCAN", "program": "our DFT code", "energy_above_hull_meV_per_atom": 0, "magnetic_order": "ferrimagnetic"}, "notes_on_the_results": {"notes": ["By Löwdin's projections, Pt1's d orbitals hold 8.98 electrons, and dxy + dx²−y² − (dxz + dyz)/2 − dz² is −0.03, with z along the axis of Vzz; Pt2's d orbitals hold 9.00 electrons, and dxy + dx²−y² − (dxz + dyz)/2 − dz² is −0.01, with z along the axis of Vzz. These counts move charge from anions to cations, so they compare only between sites with like neighbours, and to about 0.03 electron. A positive imbalance makes Vzz more positive, but uneven p orbitals, which aren't counted, often outweigh it.", "The gradient at Pt1 and Pt2 is what is left of large parts that cancel. In our repeats of gradients over 0.3 × 10²¹ V/m² that passed our other checks, our DFT code's and VASP's sizes differed by over a quarter at 3 of 36 sites of Pd and 12 of 55 of Pt.", "At V and Co, a coarser mesh of k-points may change the gradient by up to a quarter, or by 0.04 × 10²¹ V/m² where it is small."]}, "run_times": {"this_property": ["Our DFT code, r²SCAN single point with electric field gradients, 2 runs (9 atoms, spin-polarised, 800 eV cutoff): 2.3 min (1,536 k-points) and 4.8 min (3,000 k-points) on 16 vCPUs (AMD EPYC).", "Our DFT code, r²SCAN single point (9 atoms, 648 k-points, spin-polarised): 50 s on 16 vCPUs (AMD EPYC).", "Together these used 2.1 vCPU-hours."]}}